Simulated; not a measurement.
{"formula": "CaYAuSe3", "space_group": "P2_1/m", "property": "plasma frequency and Fermi velocity", "method": {"name": "r²SCAN", "program": "The DFT code and BoltzTraP2 26.3.1", "known_error": "In our tests on 28 metals, its plasma frequencies missed the measured ones by 13% in the median and were mostly too high, most of all in the magnets Fe and FeSn, at 1.7 and 2.6 times the measured."}, "caution": "Some of these results are doubtful; see the notes after them.", "structure": {"cell": {"a": 7.843, "b": 4.037, "c": 9.672, "beta": 104.92}, "sites": [["Ca", "2e", 0.2387, 0.25, 0.2826], ["Y", "2e", 0.6873, 0.25, 0.1706], ["Au", "2e", 0.1204, 0.25, 0.5777], ["Se", "2e", 0.0547, 0.25, 0.8313], ["Se", "2e", 0.5824, 0.25, 0.8619], ["Se", "2e", 0.6848, 0.25, 0.471]], "relaxed_in": "r²SCAN", "starting_structure": "a calculated one from the Open Quantum Materials Database"}, "values": {"plasma_frequency_eV": null, "rms_fermi_velocity_1e5_m_per_s": null, "resistivity_times_mean_free_path_1e-16_ohm_m2": null}, "ground_state": {"method": "r²SCAN", "program": "dft", "energy_above_hull_meV_per_atom": 67, "magnetic_order": "none"}, "notes_on_the_results": {"notes": ["BoltzTraP2 interpolated the bands from 3944 irreducible k-points. The sums over the Fermi surface are at 300 K, without spin–orbit coupling. The plasma frequency is Drude's, unscreened. All electrons are taken to have one mean free path λ, which isn't calculated. Correlations that make electrons heavier are left out. The figures below failed a check, so they are only a guide, and aren't given as values.", "The plasma frequency is 0.30 eV along b, 0.14 at 15° from a and 0.08 at 15° from the normal to the ab plane, with a root mean square of 0.20. The root-mean-square velocity is 2.72 × 10⁵ m/s. On their own k-mesh, these sums have 0.005 states per eV and atom at the Fermi level.", "The resistivity times λ is 1700 × 10⁻¹⁶ Ω m² along b, 5800 at 13° from a and 17000 at 13° from the normal to the ab plane, with a harmonic mean of 3700. A product of over 999 isn't given as a value, since it is only rough, and the k-mesh's noise can make it far too low.", "With under 0.02 states per eV and atom at the Fermi level the sums are unsure, since the k-meshes may miss or misjudge such small pockets of carriers. The valence and conduction bands overlap by next to nothing, if at all, so the number of carriers depends strongly on the temperature.", "A plasma frequency under 0.2 eV may be mostly the k-mesh's noise.", "The remaining notes are on the crystal's structure and ground state.", "The ground state's bands, in r²SCAN, touch or overlap only slightly, and that functional can close a real gap."]}, "run_times": {"this_property": ["r²SCAN single point with band energies, 12 runs (12 atoms, 150 k-points): from 15 s (bands at 72 k-points) to 70 s (bands at 1,315 k-points) on 16 vCPUs (AMD EPYC), summing to 7.3 min.", "BoltzTraP2, band interpolation and Boltzmann transport, 4 runs (12 atoms, 2 bands): from 2 s (72 irreducible k-points) to 9 s (1,437 irreducible k-points) on 4 vCPUs (AMD EPYC), summing to 16 s.", "BoltzTraP2, band interpolation and Boltzmann transport (12 atoms, 2 bands, 3,944 irreducible k-points): 40 s on 32 vCPUs (AMD EPYC).", "Together these used 2.3 vCPU-hours."]}}